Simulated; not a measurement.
{"formula": "NiCu", "space_group": "P4/mmm", "property": "phonon-limited electrical resistivity", "method": {"name": "An attempt at harmonic phonons and their coupling to the electrons by linear response in r²SCAN, without spin–orbit coupling, and then at the Boltzmann equation, whose result our own script scales to the converged plasma energy", "program": "dft", "known_error": "In our tests it gave 0.35 to 1.6 times the measured resistivities of 37 compounds, and typically 0.85 times."}, "notes": ["The resistivity is the ordered model's. Scattering by disorder is left out, and can far outweigh the phonons', so the disordered alloy's may be many times higher.", "Spin fluctuations are left out, and if they are strong here they would add to the resistivity."], "caution": "Some of these results are doubtful; see the notes after them.", "structure": {"cell": {"a": 2.484, "c": 3.531}, "sites": [["Ni", "1a", 0, 0, 0], ["Cu", "1d", 0.5, 0.5, 0.5]], "relaxed_in": "r²SCAN", "starting_structure": "an ordered model of a disordered alloy, made by putting other elements into a structure from the Materials Project or the Crystallography Open Database and relaxing it with the learned potential PET-OMat"}, "values": {"resistivity_300K_microohm_cm": null}, "ground_state": {"method": "r²SCAN", "program": "dft", "energy_above_hull_meV_per_atom": 80, "magnetic_order": "ferromagnetic"}, "notes_on_the_results": {"notes": ["No value is given. The ground state has moments, which a run in PBEsol didn't keep, and this calculation is of the crystal without them.", "The run's numbers follow all the same. They may be far off.", "The DFT code relaxed the crystal again in r²SCAN, where its volume is 0.3% smaller. Linear response gave its harmonic phonons and their coupling to the electrons, on a mesh that stands for a supercell 12 Å wide. The electrons' smearing of 0.4 eV, with which the phonons were calculated, can hide a weak charge-density wave.", "By the Boltzmann equation, phonons give a perfect crystal 3.90 μΩ cm at 300 K, as the inverse of its mean conductivity. It is 3.80 in the plane of a and b, and 4.12 along c.", "Carriers, in r²SCAN: a plasma energy of 6.09 eV, 0.86 states per eV per atom at the Fermi level, and a root mean square speed of 0.42 × 10⁶ m/s. The plasma energy is a root mean square over directions. It is 6.35 in the plane of a and b, and 5.52 along c. The density of states is averaged over much less than 0.1 eV, and a mean over that range differs from it.", "Scattering: λ = 0.13, and λ_tr = 0.14 with each collision counted by how much it turns the current. Half of λ_tr comes from phonons under 21.3 meV. The lifetime, by Drude's formula, is 33.9 fs.", "In μΩ cm, the resistivity is 1207 λ_tr over the square of the plasma energy in eV, times 0.94 for how fully 300 K excites the phonons, and times 0.92 for the rest: the current favours the states that scatter least, and the bands change within kT of the Fermi level. With only the temperature and the phonons' excitation changed, as in Ziman's formula, it rises by 0.375% per K at 300 K, and falls to 0.49 μΩ cm at 77 K, where that formula errs high. Half of the resistivity at 77 K comes from phonons under 18.5 meV.", "The mean free path, weighted by the current, is 19.9 nm. A square wire 8 nm wide along a, the best of three directions at right angles, would have 10.8 μΩ cm, if its walls scatter every electron diffusely. Wires in other directions may differ: in our two tests on cubic metals, they gave up to 7% more in NiAl, and about twice as much in ReO₃.", "By Drude's formula, the resistivity is scaled from the plasma energy on the Fermi surface's mesh to the converged one. The mean free path isn't scaled, and its change with the mesh isn't given. With an eighth of the points on the mesh for the Fermi surface, the resistivity comes out 3% higher, and changes by up to 5% along single directions, and the wire's differs by 2%. The density of states on the mesh for the Fermi surface is 3% below the converged one, so λ is probably about as much too low. The phonons' own mesh wasn't refined.", "The remaining notes are on the crystal's structure and ground state.", "Another structure of this formula, one from the Materials Project in space group R-3m, lies 41 meV per atom below the crystal.", "DFT often gives a metal weak moments that the real one lacks, so this one's may not be real."]}, "run_times": {"this_property": ["r²SCAN single point (2 atoms, 392 k-points): 4 s on 4 vCPUs (AMD EPYC).", "r²SCAN relaxation, 2 runs (2 atoms): 9 s (3,920 k-points, 6 steps) and 14 s (9,386 k-points, 2 steps) on 4 vCPUs (AMD EPYC).", "r²SCAN DFPT electron–phonon coupling with its ground state, Boltzmann resistivity and Eliashberg equations (2 atoms, 1,728 k-points, 64-point q-mesh, 32,768-point fine k- and q-mesh): 25 min on 16 vCPUs (AMD EPYC).", "Together these used 6.7 vCPU-hours."]}}